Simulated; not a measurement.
{"formula": "Zr5FePb3", "space_group": "P6_3/mcm", "property": "magnetocrystalline anisotropy and orbital moments", "method": {"name": "r²SCAN with spin–orbit coupling, in the projected form, by second variation, summed by tetrahedra, without the spins' canting", "program": "dft", "known_error": "On 20 ferromagnetic metals in our tests, given their measured structures and orders, it had the measured easy direction for 16 and the anisotropy constant within a factor of two for 10, but another order can reverse its sign. r²SCAN has no unique form for spins that can tilt. On 60 random magnets with small cells, in the DFT code but with smearing, older PAW data and coarser k-meshes, the spin–orbit part in its multicollinear form, which we trust less, differed from the projected form's by a median of 21%, and had the other sign for 6."}, "notes": ["With so heavy an element, second variation can be a third off a self-consistent result.", "The anisotropy is for 0 K, and includes the dipolar energy. We haven't tested the orbital moments against measurements.", "An element's sites are numbered as they come in the structure.", "The remaining notes are on the crystal's structure and ground state.", "r²SCAN puts the magnetic metals Cr, Fe and Co too low in energy beside many of their compounds, so one that has been made can seem unstable, most of all where that element is among its competing phases.", "r²SCAN can give a metal moments that are too large, or that the real one lacks, and can choose the wrong order."], "structure": {"cell": {"a": 8.783, "c": 5.917}, "sites": [["Zr", "4d", "1/3", "2/3", 0], ["Zr", "6g", 0.2528, 0, 0.25], ["Fe", "2b", 0, 0, 0], ["Pb", "6g", 0.6108, 0, 0.25]], "relaxed_in": "r²SCAN", "starting_structure": "a calculated one from the Open Quantum Materials Database"}, "values": {"anisotropy_constant_MJ_per_m3": 0.51, "anisotropy_energy_meV_per_magnetic_atom": 0.62, "easy_axis": "c", "direction_is_clear_of_the_k_point_error": true, "spin_magnetisation_T": 0.06, "orbital_moments_μB": {"spins along c": {"Zr1": 0.002, "Zr2": -0.011, "Fe": 0.052, "Pb": 0.002}, "spins along a": {"Zr1": -0.008, "Zr2": -0.014, "Fe": 0.049, "Pb": 0.002}}}, "ground_state": {"method": "r²SCAN", "program": "dft", "energy_above_hull_meV_per_atom": 9, "magnetic_order": "ferromagnetic"}, "notes_on_the_results": {"notes": ["Spin–orbit coupling is added to the collinear state by second variation. In r²SCAN the spin moments within atomic spheres are Zr2 −0.26, Fe 2.35, Pb 0.04 μB.", "The easy axis is c. Spins at right angles to it, along a, cost 0.62 meV per magnetic atom more, so K = 0.51 MJ/m³, to within about 0.03 from the k-points and how they are summed.", "In meV per magnetic atom, the energy along a less that along c is made of +0.57 from spin–orbit coupling in second variation with smearing, +0.02 from removing the smearing and +0.03 from the dipolar fields between the atoms (without a sample's shape). Half the change in each element's spin–orbit energy is Zr −0.21, Fe −0.10, Pb +0.72. That splits what two elements cause together equally between them, and would add up to the first part if second order were exact.", "Orbital moments are means over a site's atoms, projected on orthogonalised (Löwdin) atomic orbitals, in second variation, and positive where parallel to the atom's spin.", "The anisotropy field 2|K|/M would be 19.6 T and the hardness 12.30, but no field, magnetic hardness or energy product is given as a value where μ₀M is under 0.2 T.", "The dipolar part is summed over the spin density of the run without spin–orbit coupling. It leaves out each atom's field on itself, taking an atom to be all the points that lie nearest to it.", "In its projected form, r²SCAN sees the spin density only along the direction that is being tested, so a tilt of the spins away from that direction has no exchange field. Symmetry lets the spins cant when they lie along some of these directions. The projected form leaves out the energy of that canting, which can exceed the whole anisotropy, and reverse its sign.", "The finest k-mesh has 1,400 points. The directions' energies are summed on it by tetrahedra, which have no smearing but converge more slowly with the k-mesh. The density, the spin and orbital moments and the elements' shares have a Gaussian smearing of 0.1 eV. The PAW data and the cutoff, of 561 eV, are the defaults of the DFT code."]}, "run_times": {"this_property": ["r²SCAN single point (18 atoms, 175 k-points, spin-polarised): 60 s on 8 vCPUs (Intel Xeon).", "NumPy and SciPy, dipolar sum over the spin density: 18 s on 8 vCPUs (Intel Xeon).", "r²SCAN single point with force-theorem magnetic anisotropy, continued from the converged state (18 atoms, 175 k-points, 1,400-point k-mesh for the non-self-consistent bands, spin-polarised): 8.1 min on 8 vCPUs (Intel Xeon).", "Together these used 75 vCPU-minutes."]}}